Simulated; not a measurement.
{"formula": "Ca2MgBiSb", "space_group": "Cmc2_1", "property": "spontaneous polarisation and its reversal", "method": {"name": "r²SCAN+rVV10, with a search for a non-polar structure from which the Berry phase could be followed, at 0 K", "program": "The DFT code, with our own scripts for that search", "known_error": "In our tests on eight crystals a second program repeated the reference's energy within about 4 meV per atom, but those references all had sound paths to their crystals, and lay less than 200 meV per atom above them."}, "notes": ["The reference was relaxed with its symmetry held, and is given with its own axes, origin and order of sites.", "The search went on to far references, which take a large shear, or a shift of over 1.2 Å for some atom or 0.56 Å as a root mean square.", "References were sought only in the crystal's primitive cell. An antipolar order that needs a larger cell wasn't tried, and could lie far lower, even below the crystal.", "The values leave out spin–orbit coupling.", "The remaining notes are on the crystal's structure and ground state.", "The ground state's two gaps alone don't show whether spin–orbit coupling has inverted the bands.", "Without spin–orbit coupling, the gap in r²SCAN+rVV10 of a compound of Pb, Bi or Po can be far wider than the real one, as it is in PbTe and Bi₂Te₃.", "With spin–orbit coupling a gap in r²SCAN+rVV10 is usually too narrow, unless the bands are inverted, so it needn't be nearer the real one than the gap without."], "values": {"spontaneous_polarisation_μC_per_cm2": null, "switching_barrier_upper_bound_meV_per_atom": null, "polar_well_depth_upper_bound_meV_per_atom": 40.4, "ideal_switching_field_upper_bound_MV_per_cm": null, "reference_energy_above_the_crystal_meV_per_atom": 40.4, "reference_structure": {"space_group": "Cmcm", "cell": {"a": 4.813, "b": 17.518, "c": 6.952}, "sites": [["Ca", "4a", 0, 0, 0], ["Ca", "4c", 0, 0.1954, 0.25], ["Mg", "4c", 0, 0.4052, 0.25], ["Bi", "4c", 0, 0.8233, 0.25], ["Sb", "4c", 0, 0.5692, 0.25]]}}, "structure": {"cell": {"a": 4.685, "b": 17.576, "c": 7.301}, "sites": [["Ca", "4a", 0, 0.0218, 0], ["Ca", "4a", 0, 0.1953, 0.3023], ["Mg", "4a", 0, 0.4012, 0.1681], ["Bi", "4a", 0, 0.1784, 0.777], ["Sb", "4a", 0, 0.4356, 0.7814]], "relaxed_in": "r²SCAN+rVV10", "starting_structure": "a calculated one from the Open Quantum Materials Database"}, "ground_state": {"method": "r²SCAN+rVV10", "program": "dft", "energy_above_hull_meV_per_atom": 0, "magnetic_order": "none"}, "notes_on_the_results": {"notes": ["No polarisation or barrier is given. The reference is a non-polar structure halfway to the reversed crystal, but it has no gap, or one under 0.15 eV, in r²SCAN+rVV10 (whose gaps are usually too narrow). Each atom is taken straight to a nearby place of its kind in the reversed copy, so routes on which a group turns far, and most on which layers slide, aren't tried.", "A far one, in space group P4/mbm, lies 394 meV per atom above the crystal. It gives no polarisation, since it has no gap, or one under 0.15 eV, in r²SCAN+rVV10 (whose gaps are usually too narrow).", "A far one, in space group Cmcm, lies 442 meV per atom above the crystal. It gives no polarisation, since it has no gap, or one under 0.15 eV, in r²SCAN+rVV10 (whose gaps are usually too narrow)."]}, "run_times": {"this_property": ["r²SCAN+rVV10 relaxation, 8 runs (10 atoms): from 10 s (144 k-points, 3 steps) to 22 s (160 k-points, 4 steps) on 16 vCPUs, summing to 2.1 min.", "r²SCAN+rVV10 single point, 2 runs (10 atoms): 9 s (320 k-points) and 12 s (270 k-points) on 16 vCPUs (AMD EPYC).", "The learned potential PET-OMat, screening of polarisation-switching paths (10 atoms, 2 paths): 18 s on 4 vCPUs (AMD EPYC).", "r²SCAN+rVV10 single point with band energies, 2 runs (10 atoms, 128 k-points): 8 s (bands at 5 k-points) and 19 s (bands at 198 k-points) on 16 vCPUs (AMD EPYC).", "Together these used 47 vCPU-minutes."]}}